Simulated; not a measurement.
{"formula": "Y3CuGeS7", "space_group": "P6_3", "property": "dielectric response", "method": {"name": "r²SCAN perturbation theory, at 0 K", "program": "dft"}, "notes": ["Our six compounds of Cu had electronic permittivities 15 to 38% too high.", "The indices and the reflectance, at normal incidence, hold well below the gap and above the vibrations, and the polarisability is by Clausius and Mossotti's relation. A single permittivity is a mean over directions, and the single index and the reflectance follow from the mean electronic permittivity. The principal indices are listed lowest first, and the birefringence is their spread.", "Tensors have x along a and y in the plane of a and b, and a Born tensor is that of the atom at its site's listed position, with a row for each direction of the field. An element's sites are numbered in the structure's order.", "The listed frequencies are harmonic, at Γ and transverse, with each degenerate set given once. Stability away from Γ wasn't calculated.", "The static permittivity is for a cell that keeps its shape, so it leaves out any part from a piezoelectric strain.", "The remaining notes are on the crystal's structure and ground state.", "r²SCAN puts Cu's and Ag's filled d levels too high, so such a compound's gap is typically 0.6 to 1.1 eV too narrow, and can close."], "caution": "Some of these results are doubtful; see the notes after them.", "structure": {"cell": {"a": 9.844, "c": 5.855}, "sites": [["Y", "6c", 0.1359, 0.3582, 0], ["Cu", "2a", 0, 0, 0.0673], ["Ge", "2b", "1/3", "2/3", 0.4185], ["S", "2b", "1/3", "2/3", 0.7929], ["S", "6c", 0.0987, 0.577, 0.2593], ["S", "6c", 0.1013, 0.2581, 0.5462]], "relaxed_in": "r²SCAN", "starting_structure": "a calculated one from the Materials Project"}, "values": {"static_permittivity": 15.2, "electronic_permittivity": 7.06, "ionic_permittivity": 8.16, "refractive_index": 2.66, "principal_refractive_indices": [2.631, 2.67, 2.67], "birefringence": 0.039, "reflectance_below_the_gap": 0.205, "electronic_polarisability_Å3_per_formula_unit": 39.2, "static_permittivity_tensor": [[14.6, 0, 0], [0, 14.6, 0], [0, 0, 16.4]], "electronic_permittivity_tensor": [[7.13, 0, 0], [0, 7.13, 0], [0, 0, 6.92]], "born_charges_e": [{"site": "Y", "mean": 3.99, "tensor": [[3.37, -0.15, 0.31], [-0.04, 4.85, 0.49], [0.17, -0.06, 3.74]]}, {"site": "Cu", "mean": 0.25, "tensor": [[0.17, -0.03, 0], [0.03, 0.17, 0], [0, 0, 0.42]]}, {"site": "Ge", "mean": 2.93, "tensor": [[2.76, 0.18, 0], [-0.18, 2.76, 0], [0, 0, 3.28]]}, {"site": "S1", "mean": -2.11, "tensor": [[-1.94, -0.05, 0], [0.05, -1.94, 0], [0, 0, -2.46]]}, {"site": "S2", "mean": -2.09, "tensor": [[-2.42, 0.13, 0.12], [0.21, -2.13, -0.15], [0.28, -0.1, -1.73]]}, {"site": "S3", "mean": -2.25, "tensor": [[-2.76, -0.09, 0.1], [-0.22, -1.58, -0.23], [0.03, -0.19, -2.42]]}], "infrared_active_frequencies_cm-1": [57, 74, 97, 115, 125, 141, 145, 172, 185, 203, 205, 214, 222, 239, 247, 255, 296, 324, 333, 369, 386, 425], "permittivity_that_each_adds": [0.3, 0.32, 0.11, 0.15, 0.77, 0.1, 0.6, 1.6, 0.23, 0.25, 0.09, 0.06, 0.37, 0.17, 2.43, 0.23, 0.05, 0.04, 0.01, 0.01, 0.18, 0.09], "other_optical_frequencies_cm-1": [85, 93, 102, 102, 107, 120, 124, 139, 165, 173, 192, 199, 217, 226, 242, 256, 256, 282, 284, 312, 332, 370, 399, 425], "highest_polar_longitudinal_frequency_cm-1": 436}, "ground_state": {"method": "r²SCAN", "program": "dft", "energy_above_hull_meV_per_atom": 0, "magnetic_order": "none"}, "notes_on_the_results": {"notes": ["The k-mesh may be coarse for the vibrations. It wasn't refined further, since a small error in their forces would change the static permittivity by under 4%.", "Of the 8.16 that the ions add to the mean permittivity, 2.43 comes from the vibration at 247 cm⁻¹ (kinetic energy 78% S and 14% Y), 1.60 from that at 172 cm⁻¹ (52% S and 41% Y) and 0.77 from that at 125 cm⁻¹ (49% Y, 23% Cu, 17% S and 10% Ge). The lowest vibration that adds 0.1 or more is at 57 cm⁻¹ (67% Y and 22% S), and adds 0.30. The polar vibrations' mean frequency, weighted by what each adds and taken over inverse squares, is 146 cm⁻¹.", "The lowest optical vibration's kinetic energy is 67% Y and 22% S, and the highest one's 73% S and 27% Ge."], "on_the_method": {"known_error": "In our tests against measurements, in r²SCAN, electronic permittivities over 5, in transition metals' compounds, were typically 16% too high (12 crystals), and static ones under 20 in those compounds were 13% off (10, mostly measured at room temperature)."}}, "run_times": {"this_property": ["r²SCAN DFPT Γ-point phonons, permittivity and Born charges with their ground state (24 atoms, 45 k-points, further k-points of its own for the field's response): 2.0 min on 16 vCPUs (AMD EPYC)."]}}